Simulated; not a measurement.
{"formula": "Ti2VGa3", "space_group": "Immm", "property": "electric field gradients and quadrupole couplings", "method": {"name": "r²SCAN", "program": "dft", "known_error": "In our tests on 74 crystals, none a known magnet or with a U, 83 quadrupole couplings lay typically 10% from the measured ones, but small ones can be far off, and in four salts with nearly degenerate d orbitals Fe's Mössbauer splittings were mostly 1.6 to 3 times too large."}, "notes": ["The gradients are for atoms at rest. Vzz is the tensor's principal value of largest size. A coupling is the size of eQVzz/h, for the isotope's tabulated quadrupole moment Q (Stone, IAEA, INDC(NDS)-0833, 2021). A site's number counts its element's sites in the structure's order.", "The gradients are those of the magnetic state, whose order, uneven filling of the orbitals or slight distortion can give a site a gradient or an asymmetry that the structure's symmetry forbids. Where it makes a site's atoms differ, the largest is given. An NQR line leaves out the hyperfine field of that order, which would split it."], "caution": "Some of these results are doubtful; see the notes after them.", "structure": {"cell": {"a": 3.605, "b": 3.874, "c": 13.465}, "sites": [["Ti", "4i", 0, 0, 0.1621], ["V", "2b", 0, 0.5, 0.5], ["Ga", "2d", 0.5, 0, 0.5], ["Ga", "4i", 0, 0, 0.3588]], "relaxed_in": "r²SCAN", "starting_structure": "a calculated one from the Alexandria database"}, "values": {"sites": {"Ti": {"Vzz_1e21_V_per_m2": 2.31, "asymmetry": 0.13, "isotope": "49Ti", "quadrupole_coupling_size_MHz": 13.8, "highest_NQR_line_MHz": 2.95}, "V": {"Vzz_1e21_V_per_m2": -5.36, "asymmetry": 0.32, "isotope": "51V", "quadrupole_coupling_size_MHz": 6.74, "highest_NQR_line_MHz": 1.43}, "Ga1": {"Vzz_1e21_V_per_m2": -6.41, "asymmetry": 0.36, "Vzz_axis": "along b", "isotope": "69Ga", "quadrupole_coupling_size_MHz": 26.5, "highest_NQR_line_MHz": 13.5}, "Ga2": {"Vzz_1e21_V_per_m2": -5.69, "asymmetry": 0.68, "Vzz_axis": "along b", "isotope": "69Ga", "quadrupole_coupling_size_MHz": 23.5, "highest_NQR_line_MHz": 12.6}}}, "ground_state": {"method": "r²SCAN", "program": "dft", "energy_above_hull_meV_per_atom": 60, "magnetic_order": "antiferromagnetic"}, "notes_on_the_results": {"notes": ["By Löwdin's projections, Ga1's p orbital along the axis of Vzz holds 0.99 electrons, and the two across it 0.76 each on average; Ga2's p orbital along the axis of Vzz holds 0.96 electrons, and the two across it 0.82 each on average. These counts move charge from anions to cations, so they compare only between sites with like neighbours, and to about 0.03 electron. In our tests such counts followed large changes of a gradient, but not always those of about 10%.", "At Ti and V, a coarser mesh of k-points may change the gradient by up to a quarter, or by 0.04 × 10²¹ V/m² where it is small.", "The remaining notes are on the crystal's structure and ground state.", "Only some starts reach its moments, and DFT often gives such a metal moments that the real one lacks, so this one's may not be real."]}, "run_times": {"this_property": ["r²SCAN single point with electric field gradients, 2 runs (12 atoms, spin-polarised): 49 s (525 k-points) and 81 s (972 k-points) on 16 vCPUs (AMD EPYC).", "r²SCAN single point (12 atoms, 525 k-points, spin-polarised): 65 s on 16 vCPUs (AMD EPYC).", "Together these used 52 vCPU-minutes."]}}